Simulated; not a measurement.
{"material": "ZrO2 with Gd on 12.5% of the cation sites and Ta on 12.5% of the cation sites, stress-free", "wanted": "its permittivity, stiffness and piezoelectric constants", "series": ["Fluorite oxides with 4 Gd on cation sites and 4 Ta on cation sites, in a cell of 32 formula units, stress-free: the host changes", "ZrO2 with 4 X on cation sites and 4 Ta on cation sites, in a cell of 32 formula units, stress-free: the element X changes", "ZrO2 with n Gd on cation sites and n Ta on cation sites, in a cell of 32 formula units, stress-free: the number n changes"], "method": "Plane-wave PAW DFT in our DFT code, at 0 K, in a neutral periodic cell of 32 formula units, Zr24Gd4Ta4O64, with a smooth cutoff centred at 570 eV (510 in HSE06). Structures were searched with the learned potential PET-MAD, and relaxed on the forces of r²SCAN+rVV10. The cations are in one fixed quasi-random arrangement. The search for the tetragonal phase leans against forms in which Hf and Zr lose their eighth bond, so such a form can lie lower. The cell's edges are relaxed and its angles held, but for the monoclinic one. The 4f shell of Gd is held in the core. Values in r²SCAN, PBEsol, LDA and HSE06 are each relaxed again in that functional, on its own lattice. Gaps are between the last filled and the first empty level on four k-points that include Γ, after a search for lower electronic states. Optical permittivities and Born charges are by perturbation theory, on k-points that our DFT code refines. The ions' harmonic response, the stiffness and the Berry phases are by finite differences on the k-point (¼, ¼, ¼), and in HSE06 on those four points.", "definitions": "Permittivities are relative and at fixed strain, stiffnesses are at fixed field, and piezoelectric constants are the proper ones. All are those of one domain, with no part from moving walls, hopping defects or a change of phase. Axes 1, 2 and 3 are x, y and z, which lie along or near each cell's a, b and c. In the polar phase a is the long axis, and c points along the polarisation as counted from the fluorite structure. The tetragonal phase has a cell like the fluorite's, and its fourfold axis is that of its largest shift, which is usually a. d33f is along c, with the plane across it clamped. A mean is a third of the trace. The effective polar frequency is that at which one vibration with all the Born charges' strength would give the ions' part of the permittivity. The shifts are means along axis 3, for a field or a strain along it, and linearity is tested only there. Coordinations are Hoppe's effective ones.", "known_errors": ["Mean errors of r²SCAN+rVV10 against measurements at room temperature, with marks that were set beforehand: monoclinic and polar fluorites' static permittivity, 17% on 4 values (mark 25%); bulk yttria-stabilised zirconia's static permittivity, 21% on 4 values (mark 20%) and 44% on 1 change with doping, which misses; doped tetragonal and cubic films' static permittivity, 41% on 6 values (mark 25%), which misses; yttria-stabilised zirconia's optical permittivity, 9% on 1 value (mark 10%).", "For HfO2 and its alloys alone, the sizes were off by these amounts: static permittivity −31 to +145% (8 values).", "For ZrO2 and its alloys alone, the sizes were off by these amounts: static permittivity −11 to +27% (6 values); optical permittivity +9% (1 value).", "Laboratories differ by up to about half on these permittivities. Stiffnesses, piezoelectric constants, strained films and uncompensated vacancies weren't checked against measurements.", "Against denser k-meshes, in one or two doped cells, the semilocal permittivities, stiffnesses and e33 moved by 0.2% at most, and the shears' e by under 2%, but the one k-point splits tetragonal HfO2's two equal principal values by up to 6%.", "In 16 polar cells VASP, along our DFT code's patterns of shifts, differed on average by 2.9% in the ions' part of ε33, 3.7% in e33 and 0.6% in C33.", "In 3 doped hafnias, the standard deviation between two or three quasi-random arrangements was 0 to 2% in the monoclinic phase's mean static permittivity, 1 to 5% in the polar one's, 18 to 39% in the tetragonal one's and 7 to 43% in e33.", "In 5 doped zirconias, the standard deviation between two or three quasi-random arrangements was 0 to 1% in the monoclinic phase's mean static permittivity, 1 to 10% in the polar one's, 2 to 7% in the tetragonal one's and 3 to 32% in e33."], "doubts": ["Some of these results are doubtful; see the notes after them."], "phases": {"polar orthorhombic (Pca2₁)": {"mean_static_permittivity": {"r²SCAN+rVV10": 26.8, "r²SCAN": 28.6, "PBEsol": 28.0, "LDA": 25.9, "HSE06": 28.1}, "static_permittivity_11_22_33": {"r²SCAN+rVV10": [22.3, 29.0, 29.2], "r²SCAN": [22.8, 31.0, 32.0], "PBEsol": [23.6, 31.0, 29.4], "LDA": [22.1, 28.4, 27.1], "HSE06": [22.1, 30.0, 32.0]}, "mean_optical_permittivity": {"r²SCAN+rVV10": 5.05, "r²SCAN": 5.02, "PBEsol": 5.51, "LDA": 5.5, "HSE06": 4.67}, "e33_C_per_m2": {"r²SCAN+rVV10": -2.14, "r²SCAN": -2.22, "PBEsol": -1.88, "LDA": -2.09, "HSE06": -2.28}, "e31_C_per_m2": {"r²SCAN+rVV10": -2.2, "r²SCAN": -3.0, "PBEsol": -1.93, "LDA": -1.43, "HSE06": -3.45}, "e32_C_per_m2": {"r²SCAN+rVV10": -2.06, "r²SCAN": -2.32, "PBEsol": -1.84, "LDA": -1.72, "HSE06": -2.38}, "e15_C_per_m2": {"r²SCAN+rVV10": -0.31, "r²SCAN": -0.44, "PBEsol": -0.29, "LDA": -0.18, "HSE06": -0.51}, "e24_C_per_m2": {"r²SCAN+rVV10": 0.79, "r²SCAN": 0.75, "PBEsol": 0.83, "LDA": 0.85, "HSE06": 0.62}, "d33_pm_per_V": {"r²SCAN+rVV10": -4.1, "r²SCAN": -3.8, "PBEsol": -3.6, "LDA": -4.7, "HSE06": -4.3}, "d31_pm_per_V": {"r²SCAN+rVV10": -4.5, "r²SCAN": -10.2, "PBEsol": -3.8, "LDA": -1.2, "HSE06": -16.7}, "d32_pm_per_V": {"r²SCAN+rVV10": -2.7, "r²SCAN": -2.6, "PBEsol": -2.5, "LDA": -2.4, "HSE06": -2.1}, "d15_pm_per_V": {"r²SCAN+rVV10": -3.9, "r²SCAN": -7.0, "PBEsol": -3.9, "LDA": -2.1, "HSE06": -10.2}, "d24_pm_per_V": {"r²SCAN+rVV10": 9.7, "r²SCAN": 9.8, "PBEsol": 10.9, "LDA": 10.4, "HSE06": 8.3}, "d33f_pm_per_V": {"r²SCAN+rVV10": -6.3, "r²SCAN": -6.63, "PBEsol": -5.62, "LDA": -6.09, "HSE06": -6.88}, "C11_C22_C33_GPa": {"r²SCAN+rVV10": [324, 366, 340], "r²SCAN": [266, 356, 341], "PBEsol": [323, 357, 335], "LDA": [369, 378, 343], "HSE06": [233, 364, 350]}, "C23_C13_C12_GPa": {"r²SCAN+rVV10": [118, 94, 129], "r²SCAN": [112, 71, 101], "PBEsol": [120, 100, 132], "LDA": [129, 120, 157], "HSE06": [111, 55, 87]}, "C44_C55_C66_GPa": {"r²SCAN+rVV10": [82, 78, 117], "r²SCAN": [78, 65, 108], "PBEsol": [77, 75, 112], "LDA": [82, 85, 123], "HSE06": [80, 59, 106]}, "Hill_bulk_and_shear_moduli_GPa": {"r²SCAN+rVV10": [189, 99], "r²SCAN": [164, 92], "PBEsol": [190, 95], "LDA": [211, 102], "HSE06": [148, 89]}, "gap_eV": {"r²SCAN+rVV10": 4.07, "r²SCAN": 4.1, "PBEsol": 3.57, "LDA": 3.56, "HSE06": 5.25}, "lattice_constants_A": {"r²SCAN+rVV10": [5.288, 5.087, 5.11], "r²SCAN": [5.309, 5.099, 5.127], "PBEsol": [5.274, 5.077, 5.099], "LDA": [5.226, 5.041, 5.057], "HSE06": [5.298, 5.087, 5.116]}, "what_explains_them_in_r²SCAN+rVV10": {"volume_per_cation_site_A3": 34.37, "density_g_per_cm3": 6.894, "by_element": {"Gd": {"coordination": 6.7, "bond_A": 2.29, "bader_charge_e": 2.21, "mean_born_charge_e": 4.07, "shift_against_O_pm_per_MV_per_cm": 1.15, "shift_against_O_pm_per_percent_of_strain": -2.11}, "Zr": {"coordination": 6.7, "bond_A": 2.148, "bader_charge_e": 2.69, "mean_born_charge_e": 5.39, "shift_against_O_pm_per_MV_per_cm": 1.03, "shift_against_O_pm_per_percent_of_strain": -1.42}, "Ta": {"coordination": 6.3, "bond_A": 2.035, "bader_charge_e": 3.03, "mean_born_charge_e": 6.31, "shift_against_O_pm_per_MV_per_cm": 0.92, "shift_against_O_pm_per_percent_of_strain": -1.44}, "O": {"coordination": 3.3, "bond_A": 2.138, "bader_charge_e": -1.34, "mean_born_charge_e": -2.67}}, "largest_shear_stress_that_the_held_shape_leaves_GPa": 0.3, "anions'_mean_polar_shift_A": 0.284, "effective_polar_frequency_per_cm": 288, "ions'_part_of_the_permittivity_33": {"linear": 24.2, "between fields of ±1 MV/cm": 24.3}, "with_the_ions_clamped": {"e33_C_per_m2": 0.65, "C33_GPa": 419}, "ions'_part_of_e33_C_per_m2": {"linear": -2.79, "between strains of ±0.5%": -2.79}}}, "tetragonal (P4₂/nmc)": {"mean_static_permittivity": {"r²SCAN+rVV10": 36.4, "r²SCAN": 40.2, "PBEsol": 38.3, "LDA": 34.4, "HSE06": 40.4}, "static_permittivity's_principal_values": {"r²SCAN+rVV10": [24.1, 42.2, 43.0], "r²SCAN": [23.9, 48.2, 48.5], "PBEsol": [26.0, 43.6, 45.2], "LDA": [26.0, 38.5, 38.7], "HSE06": [24.2, 47.5, 49.5]}, "mean_optical_permittivity": {"r²SCAN+rVV10": 5.04, "r²SCAN": 5.01, "PBEsol": 5.5, "LDA": 5.51, "HSE06": 4.68}, "Hill_bulk_and_shear_moduli_GPa": {"r²SCAN+rVV10": [197, 63]}, "gap_eV": {"r²SCAN+rVV10": 4.27, "r²SCAN": 4.29, "PBEsol": 3.74, "LDA": 3.72, "HSE06": 5.42}, "lattice_constants_A": {"r²SCAN+rVV10": [5.135, 5.205, 5.121], "r²SCAN": [5.146, 5.23, 5.132], "PBEsol": [5.123, 5.184, 5.109], "LDA": [5.084, 5.125, 5.069], "HSE06": [5.131, 5.21, 5.118]}, "share_of_Hf_and_Zr_with_eight_bonds_of_those_that_vacancies_allow": {"r²SCAN+rVV10": 0.96, "r²SCAN": 0.96, "PBEsol": 0.92, "LDA": 1.0, "HSE06": 0.92}, "what_explains_them_in_r²SCAN+rVV10": {"volume_per_cation_site_A3": 34.22, "density_g_per_cm3": 6.925, "by_element": {"Gd": {"coordination": 7.8, "bond_A": 2.345, "bader_charge_e": 2.23, "mean_born_charge_e": 4.11, "shift_against_O_pm_per_MV_per_cm": 1.22}, "Zr": {"coordination": 6.7, "bond_A": 2.156, "bader_charge_e": 2.7, "mean_born_charge_e": 5.46, "shift_against_O_pm_per_MV_per_cm": 1.5}, "Ta": {"coordination": 4.8, "bond_A": 1.946, "bader_charge_e": 2.99, "mean_born_charge_e": 6.05, "shift_against_O_pm_per_MV_per_cm": 1.65}, "O": {"coordination": 3.1, "bond_A": 2.139, "bader_charge_e": -1.34, "mean_born_charge_e": -2.68}}, "largest_shear_stress_that_the_held_shape_leaves_GPa": 0.3, "anions'_mean_tetragonal_shift_along_a_b_c_A": [0.11, 0.24, 0.08], "effective_polar_frequency_per_cm": 239, "ions'_part_of_the_permittivity_33": {"linear": 37.0, "between fields of ±1 MV/cm": 37.2}}}, "monoclinic (P2₁/c)": {"mean_static_permittivity": {"r²SCAN+rVV10": 20.8, "r²SCAN": 21.2, "PBEsol": 21.6, "LDA": 20.3, "HSE06": 20.3}, "static_permittivity's_principal_values": {"r²SCAN+rVV10": [16.5, 22.1, 23.9], "r²SCAN": [16.9, 22.3, 24.4], "PBEsol": [17.2, 22.6, 24.9], "LDA": [16.2, 21.3, 23.5], "HSE06": [16.7, 21.1, 23.3]}, "mean_optical_permittivity": {"r²SCAN+rVV10": 4.92, "r²SCAN": 4.87, "PBEsol": 5.32, "LDA": 5.34, "HSE06": 4.51}, "Hill_bulk_and_shear_moduli_GPa": {"r²SCAN+rVV10": [149, 88]}, "gap_eV": {"r²SCAN+rVV10": 3.91, "r²SCAN": 3.86, "PBEsol": 3.36, "LDA": 3.38, "HSE06": 5.0}, "lattice_constants_A": {"r²SCAN+rVV10": [5.281, 5.138, 5.265], "r²SCAN": [5.339, 5.169, 5.257], "PBEsol": [5.302, 5.144, 5.241], "LDA": [5.235, 5.097, 5.212], "HSE06": [5.35, 5.172, 5.225]}, "what_explains_them_in_r²SCAN+rVV10": {"angles_deg": [90.0, 90.0, 98.7], "volume_per_cation_site_A3": 35.3, "density_g_per_cm3": 6.713, "by_element": {"Gd": {"coordination": 6.7, "bond_A": 2.279, "bader_charge_e": 2.19, "mean_born_charge_e": 4.01, "shift_against_O_pm_per_MV_per_cm": 0.51}, "Zr": {"coordination": 6.7, "bond_A": 2.145, "bader_charge_e": 2.68, "mean_born_charge_e": 5.32, "shift_against_O_pm_per_MV_per_cm": 0.62}, "Ta": {"coordination": 6.5, "bond_A": 2.045, "bader_charge_e": 3.03, "mean_born_charge_e": 6.33, "shift_against_O_pm_per_MV_per_cm": 0.58}, "O": {"coordination": 3.3, "bond_A": 2.139, "bader_charge_e": -1.33, "mean_born_charge_e": -2.64}}, "largest_shear_stress_that_the_held_shape_leaves_GPa": 0.8, "effective_polar_frequency_per_cm": 333, "ions'_part_of_the_permittivity_33": {"linear": 17.0, "between fields of ±1 MV/cm": 17.0}}}}, "changes": {"from": "ZrO2, stress-free", "the polar phase's mean static permittivity": {"r²SCAN+rVV10": 1.8, "r²SCAN": 2.8, "PBEsol": 1.6, "LDA": 1.4, "HSE06": 3.3, "methods_agree_on_the_sign": "yes"}, "the polar phase's e33, in C/m²": {"r²SCAN+rVV10": -0.48, "r²SCAN": -0.74, "PBEsol": -0.32, "LDA": -0.31, "HSE06": -0.87, "methods_agree_on_the_sign": "yes"}, "the polar phase's d33 with its plane clamped, in pm/V": {"r²SCAN+rVV10": -1.87, "r²SCAN": -2.73, "PBEsol": -1.33, "LDA": -1.33, "HSE06": -3.32, "methods_agree_on_the_sign": "yes"}, "the tetragonal phase's mean static permittivity": {"r²SCAN+rVV10": -12.3, "r²SCAN": -16.6, "PBEsol": -13.2, "LDA": -5.8, "HSE06": -11.9, "methods_agree_on_the_sign": "yes"}, "the monoclinic phase's mean static permittivity": {"r²SCAN+rVV10": 1.0, "r²SCAN": 1.1, "PBEsol": 1.0, "LDA": 0.8, "HSE06": 1.1, "methods_agree_on_the_sign": "yes"}}, "r²SCAN+rVV10_structure_of_the_polar_phase": {"cell_A": [[10.576, 0.0, 0.0], [0.0, 10.175, 0.0], [0.0, 0.0, 10.221]], "fractional_positions": {"Gd": "0.9894 0.9937 0.9967; 0.5106 0.7573 0.7473; 0.4858 0.4955 0.4984; 0.2399 0.2538 0.0044", "Zr": "0.9821 0.9940 0.4984; 0.0115 0.7566 0.7462; 0.0113 0.7582 0.2479; 0.9868 0.4927 0.9992; 0.9844 0.4945 0.4998; 0.0158 0.2588 0.7471; 0.0162 0.2594 0.2532; 0.7631 0.9912 0.7521; 0.7646 0.9908 0.2493; 0.7359 0.7607 0.0020; 0.7331 0.7636 0.4997; 0.7669 0.4918 0.2446; 0.7342 0.2566 0.9986; 0.7359 0.2581 0.4982; 0.4828 0.9851 0.0025; 0.4848 0.9950 0.5024; 0.5172 0.7593 0.2523; 0.4863 0.4922 0.0006; 0.5131 0.2580 0.7504; 0.2628 0.9901 0.7502; 0.2631 0.9893 0.2505; 0.2360 0.7541 0.0002; 0.2332 0.7628 0.5029; 0.2338 0.2602 0.5018", "Ta": "0.7684 0.4900 0.7503; 0.5197 0.2559 0.2479; 0.2659 0.4880 0.7546; 0.2655 0.4927 0.2503", "O": "0.8631 0.8459 0.8674; 0.8822 0.8595 0.6229; 0.8657 0.8587 0.3741; 0.8755 0.8490 0.1288; 0.9317 0.5826 0.8112; 0.8120 0.5914 0.5813; 0.9317 0.5926 0.3228; 0.8180 0.5890 0.0675; 0.8594 0.3614 0.8706; 0.8853 0.3612 0.6246; 0.8632 0.3607 0.3751; 0.8866 0.3586 0.1228; 0.9218 0.0984 0.8084; 0.8141 0.0933 0.5651; 0.9288 0.0930 0.3218; 0.8037 0.0921 0.0733; 0.6233 0.8959 0.8801; 0.6347 0.9098 0.6202; 0.6160 0.8993 0.3727; 0.6299 0.8927 0.1268; 0.6897 0.6402 0.8202; 0.5663 0.6828 0.5478; 0.6833 0.6572 0.3161; 0.5677 0.6583 0.0662; 0.6163 0.3961 0.8717; 0.6463 0.3958 0.6303; 0.6122 0.3824 0.3624; 0.6367 0.3892 0.1225; 0.6754 0.1585 0.8243; 0.5631 0.1692 0.5678; 0.6784 0.1611 0.3146; 0.5577 0.1636 0.0802; 0.3608 0.8625 0.8802; 0.3739 0.8663 0.6191; 0.3663 0.8612 0.3739; 0.3865 0.8426 0.1246; 0.4179 0.5832 0.8298; 0.3083 0.5997 0.5935; 0.4225 0.5919 0.3032; 0.3095 0.5805 0.0751; 0.3673 0.3617 0.8683; 0.3739 0.3561 0.6306; 0.3557 0.3584 0.3654; 0.3963 0.3606 0.1349; 0.4274 0.0957 0.8272; 0.3175 0.0960 0.5708; 0.4359 0.1061 0.3207; 0.3197 0.0713 0.0793; 0.1212 0.8770 0.8664; 0.1294 0.8970 0.6215; 0.1126 0.8872 0.3743; 0.1411 0.8822 0.1295; 0.1795 0.6426 0.8189; 0.0624 0.6644 0.5641; 0.1847 0.6473 0.3188; 0.0615 0.6624 0.0646; 0.1172 0.3973 0.8699; 0.1368 0.4018 0.6280; 0.1182 0.3981 0.3776; 0.1354 0.4112 0.1359; 0.1694 0.1489 0.8155; 0.0632 0.1675 0.5650; 0.1821 0.1555 0.3251; 0.0618 0.1710 0.0858"}}, "notes_on_the_results": {"doubts": ["The polar phase's softest strain has a modulus of 77 GPa in r²SCAN+rVV10, 60 GPa in r²SCAN, 74 GPa in PBEsol, 82 GPa in LDA and 47 GPa in HSE06, so the constants d that involve it are uncertain."]}, "run_times": ["one phase's search with PET-MAD, and its r²SCAN+rVV10 relaxations in our DFT code, 6 runs (96 atoms): 150 to 275 s each on 8 vCPUs (AMD EPYC).", "r²SCAN+rVV10 relaxations and responses to fields and strains, for 3 phases, in our DFT code (96 atoms): 2,944 s on 16 vCPUs (AMD EPYC).", "the phases relaxed again in r²SCAN, in our DFT code, with steps from PET-MAD (96 atoms): 167 s on 8 vCPUs (AMD EPYC).", "r²SCAN relaxations and responses to fields and strains, for 3 phases, in our DFT code (96 atoms): 1,484 s on 16 vCPUs (AMD EPYC).", "the phases relaxed again in PBEsol, in our DFT code, with steps from PET-MAD (96 atoms): 140 s on 8 vCPUs (AMD EPYC).", "PBEsol relaxations and responses to fields and strains, for 3 phases, in our DFT code (96 atoms): 1,129 s on 16 vCPUs (AMD EPYC).", "the phases relaxed again in LDA, in our DFT code, with steps from PET-MAD (96 atoms): 153 s on 8 vCPUs (AMD EPYC).", "LDA relaxations and responses to fields and strains, for 3 phases, in our DFT code (96 atoms): 1,110 s on 16 vCPUs (AMD EPYC).", "HSE06 relaxations and responses to fields and strains, for 3 phases, in our DFT code (96 atoms): 464 s on one H200."]}